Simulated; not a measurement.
{"formula": "CaSiN2", "space_group": "Pbca", "property": "relaxed structure and ground state", "method": {"name": "r²SCAN+rVV10", "program": "dft", "in_general": "The crystal is relaxed with density functional theory in a plane-wave PAW code, using r²SCAN+rVV10, with spin. That is r²SCAN, a meta-GGA functional, with the nonlocal rVV10 term for dispersion forces. DFT starts from a learned potential's guess (PET-MAD or PET-OMat) where that lies near the starting structure, and from the starting structure too where the guess goes far. A few collinear magnetic orders are tried wherever a moment survives, and the relaxation keeps the starting symmetry unless such an order lowers it. All this is at 0 K, for perfectly ordered crystals, without zero-point energy, spin–orbit coupling or a Hubbard U."}, "values": {"volume_Å3_per_atom": 11.97, "density_g_per_cm3": 3.33, "formation_energy_eV_per_atom": -1.499, "cohesive_energy_eV_per_atom": 5.65, "band_gap_eV": 4.0, "least_direct_gap_eV": 4.0, "magnetic_order": "none"}, "structure": {"cell": {"a": 5.101, "b": 10.159, "c": 14.79}, "sites": [["Ca", "8c", 0.1525, 0.2257, 0.1873], ["Ca", "8c", 0.2415, 0.5101, 0.5651], ["Si", "8c", 0.1829, 0.23, 0.4372], ["Si", "8c", 0.228, 0.5163, 0.8119], ["N", "8c", 0.0953, 0.5233, 0.2153], ["N", "8c", 0.1499, 0.7224, 0.0353], ["N", "8c", 0.1944, 0.5729, 0.4092], ["N", "8c", 0.2205, 0.1803, 0.8378]], "relaxed_in": "r²SCAN+rVV10", "starting_structure": "a measured one from the Crystallography Open Database", "before_relaxation": {"space_group": "Pbca", "cell": {"a": 5.123, "b": 10.207, "c": 14.823}, "sites": [["Ca", "8c", 0.1538, 0.2259, 0.1876], ["Ca", "8c", 0.2414, 0.5097, 0.565], ["Si", "8c", 0.1828, 0.23, 0.4372], ["Si", "8c", 0.2265, 0.5166, 0.8121], ["N", "8c", 0.0949, 0.5226, 0.2155], ["N", "8c", 0.1495, 0.7239, 0.0354], ["N", "8c", 0.1972, 0.5732, 0.409], ["N", "8c", 0.2238, 0.1798, 0.8382]]}}, "measured": ["Measured at 150 K: a = 5.123 Å, b = 10.207 Å and c = 14.823 Å (Gál et al., Inorganic Chemistry, 2004; COD 4311197). The relaxed volume is 1.1% smaller. In the measured cell, the relaxed fractional coordinates put every atom within 0.02 Å of its measured place."], "notes_on_the_results": {"notes": ["Relaxed CaSiN₂: space group Pbca, 64 atoms in the primitive cell, 11.97 Å³ per atom, 3.33 g/cm³", "Neighbours: Ca1 has 8 N at 2.43 to 3.07 Å, 2 Si at 3.02 and 3.10 Å and 1 Ca at 3.04 Å [2 more N at 3.67 to 3.71 Å]. Ca2 has 6 N (4 at 2.40 to 2.47 and 2 at 2.79 to 3.02 Å), 1 Si at 2.95 Å and 1 Ca at 3.04 Å [2 more N at 3.26 to 3.35 Å]. Si1 and Si2 have 4 N at 1.73 to 1.76 Å [SiN₄ tetrahedron, angles 104 to 120°]. N1 and N3 have 2 Si at 1.74 to 1.76 Å (126 to 129° apart) and 4 Ca (2 at 2.40 to 2.46 and 2 at 2.75 to 3.06 Å). N2 and N4 have 2 Si at 1.73 to 1.75 Å (131 to 135° apart) and 3 Ca (2 at 2.43 to 2.47 and 1 at 2.79 to 3.07 Å). The shortest Si–Si distance is 3.12 Å.", "Formation energy: −1.499 eV per atom, from fcc Ca (space group Fm-3m), Si (space group Fd-3m) and N₂ molecules.", "Magnetism: no moments survive from a start with parallel spins.", "Band gap (r²SCAN+rVV10): 4.00 eV, direct, at Γ."]}, "run_times": {"this_calculation": ["The learned potential PET-MAD, first guess at the structure, which DFT may not use (64 atoms): 13 s on 4 vCPUs (Intel Xeon).", "r²SCAN+rVV10 single point, 2 runs (64 atoms): 24 s (60 k-points) and 30 s (16 k-points, spin-polarised) on 16 vCPUs (Intel Xeon).", "r²SCAN+rVV10 relaxation (64 atoms, 16 k-points, 5 steps): 17 s on 16 vCPUs (AMD EPYC).", "r²SCAN+rVV10 single point with band energies, 2 runs (64 atoms, 16 k-points): 14 s (bands at 4 k-points) and 36 s (bands at 36 k-points) on 16 vCPUs (AMD EPYC).", "Together these used 33 vCPU-minutes."]}}